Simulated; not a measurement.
{"formula": "Ta3N5", "space_group": "Cmcm", "property": "a dopant's or impurity's charge states, levels and formation energy", "of": {"defect": "interstitial B"}, "series": ["Guests between the atoms in Ta3N5 (Cmcm)", "B between the atoms in different crystals"], "results": {"r²SCAN": {"method": {"name": "r²SCAN supercell at one k-point, searched from several starting structures in PBEsol, corrected for its size, and set against HSE06's band edges, with the energies of the states that are stable or nearly so from a larger supercell of 160 atoms", "program": "VASP 6.6.1 for the supercells and the alignment of the band edges, and our DFT code for the host's permittivities, gap in HSE06 and competing phases, with our own scripts for the search, the relaxations and the size correction", "known_error": "As it's run here, against 10 measured levels of interstitials (all in Si or Ge), this method was 0.08 eV off on average, or 7% of the gap (18% at worst), where guessing mid-gap is 27% off. Any that it didn't find in the gap (2) count as at its edge. That passed our mark. The tests of the method as it's run here weren't blind: the calculation, and our rules for which values count, were refined after results on those cases had been seen, though nothing was fitted to them. Formation energies were checked only for 8 interstitial 3d metals in Si, and were 0.43 eV (16%) from measured ones on average, and mostly too low.", "formation_energies": "They are VASP's, all lowered by 0.04 eV, which is our DFT code's difference from it on single points at a charge of +3, each with its own elements. That is because VASP's PAW files here are lighter."}, "values": {"host_band_gap_in_HSE06_eV": 2.27, "stable_charges": [3, 2, 1, 0], "transition_levels": [{"charges": "+3/+2", "rests_on": "a hydrogen-like model with r²SCAN's band mass", "above_valence_band_eV": 2.24, "below_conduction_band_eV": 0.03, "kind": "shallow donor"}, {"charges": "+2/+1", "rests_on": "a hydrogen-like model with r²SCAN's band mass", "above_valence_band_eV": 2.26, "below_conduction_band_eV": 0.01, "kind": "shallow donor"}, {"charges": "+1/0", "rests_on": "a hydrogen-like model with r²SCAN's band mass", "above_valence_band_eV": 2.27, "below_conduction_band_eV": 0.0, "kind": "shallow donor"}], "formation_energy_with_fermi_level_at_valence_band_top_eV": {"+3": -3.37, "+2": -1.13, "+1": 1.13, "0": 3.4, "-1": 6.37}, "formation_energy_with_fermi_level_in_mid_gap_eV": 0.04, "growth_for_these_energies": {"chemical_potentials_from_elements_at_0_K_eV": {"B": -1.76}, "in_equilibrium_with": ["solid Ta₃N₄ (structure from our own calculations)", "solid BN from the Materials Project"]}}, "bader_charges": {"method": "Bader's partition of r²SCAN's density in our DFT code, on VASP's structures and spins, in units of e. They are usually much smaller than formal charges.", "by_the_cell's_charge": {"+3": {"guest": 2.26, "nearest_neighbours": [{"element": "N", "count": 3, "mean_charge": -1.92, "in_the_perfect_crystal": -1.59}]}}}, "second_code": {"method": "Our DFT code repeated the stable states in r²SCAN as single points on VASP's structures and spins, with its own PAW files and its own energies of the elements. It then searched each for a lower electronic state, with the spin free and the atoms held. The structures, the band edges, any change in a larger supercell and any hydrogen-like estimate are taken from the first calculation, so those aren't checked.", "formation_energy_from_the_elements_in_mid_gap": {"VASP_eV": -1.69, "dft_eV": -1.73, "difference_as_percent": -2.4}, "search_by_charge": {"+3": "It found no state more than 0.05 eV lower."}}}, "HSE06": {"method": {"name": "HSE06 supercell at one k-point, with the atoms relaxed from where r²SCAN left them after a search in PBEsol, and corrected for its size, with r²SCAN's changes of energy in a larger supercell of 160 atoms", "program": "Our DFT code, after the semilocal runs in VASP 6.6.1, with our own scripts for the search, the relaxations and the size correction", "known_error": "As it's run here, against 9 measured levels of interstitials (all in Si or Ge), this method was 0.13 eV off on average, or 12% of the gap (28% at worst), where guessing mid-gap is 26% off. Any that it didn't find in the gap (2) count as at its edge. That missed our pass mark, since it lacked over a fifth of the levels. It gave no value for 1 more. The tests of the method as it's run here weren't blind: the calculation, and our rules for which values count, were refined after results on those cases had been seen, though nothing was fitted to them."}, "values": {"host_band_gap_eV": 2.27, "stable_charges": [3, 2, 1, 0], "transition_levels": [{"charges": "+3/+2", "rests_on": "a hydrogen-like model with r²SCAN's band mass", "above_valence_band_eV": 2.24, "below_conduction_band_eV": 0.03, "kind": "shallow donor"}, {"charges": "+2/+1", "rests_on": "a hydrogen-like model with r²SCAN's band mass", "above_valence_band_eV": 2.26, "below_conduction_band_eV": 0.01, "kind": "shallow donor"}, {"charges": "+1/0", "rests_on": "a hydrogen-like model with r²SCAN's band mass", "above_valence_band_eV": 2.27, "below_conduction_band_eV": 0.0, "kind": "shallow donor"}]}}, "DD-RSH-CAM": {"method": {"name": "DD-RSH-CAM supercell at one k-point, with the atoms relaxed from where r²SCAN left them after a search in PBEsol, and corrected for its size, with r²SCAN's changes of energy in a larger supercell of 160 atoms", "program": "Our DFT code, after the semilocal runs in VASP 6.6.1, with our own scripts for the search, the relaxations and the size correction", "known_error": "As it's run here, against 9 measured levels of interstitials (all in Si or Ge), this method was 0.23 eV off on average, or 20% of the gap (54% at worst), and mostly too high, where guessing mid-gap is 26% off. Any that it didn't find in the gap (2) count as at its edge. That missed our pass mark, since it lacked over a fifth of the levels. It gave no value for 1 more. The tests of the method as it's run here weren't blind: the calculation, and our rules for which values count, were refined after results on those cases had been seen, though nothing was fitted to them."}, "values": {"host_band_gap_eV": 2.31, "stable_charges": [3, 2, 1, 0], "transition_levels": [{"charges": "+3/+2", "rests_on": "a hydrogen-like model with r²SCAN's band mass", "above_valence_band_eV": 2.28, "below_conduction_band_eV": 0.03, "kind": "shallow donor"}, {"charges": "+2/+1", "rests_on": "a hydrogen-like model with r²SCAN's band mass", "above_valence_band_eV": 2.3, "below_conduction_band_eV": 0.01, "kind": "shallow donor"}, {"charges": "+1/0", "rests_on": "a hydrogen-like model with r²SCAN's band mass", "above_valence_band_eV": 2.31, "below_conduction_band_eV": 0.0, "kind": "shallow donor"}]}}}, "agreement": "The functionals r²SCAN, HSE06 and DD-RSH-CAM agree that this defect can turn positive (a donor level), and that it is stable at a charge of +3, +2, +1 and 0. A level counts here however deep it is, and needn't dope the crystal. Of the levels that can be compared, (+3/+2) differs most: r²SCAN, HSE06 and DD-RSH-CAM make it shallow by the same hydrogen-like model, and differ by under 1% of the gap. These results aren't independent: the hybrids start from r²SCAN's structures and spins, or from each other's, and try no other charge, and r²SCAN takes HSE06's band edges.", "formation_energy_from_the_elements_in_mid_gap": {"about": "The guest comes from its element at 0 K, and any atom that it replaces returns to its own, so no compound limits their chemical potentials. The Fermi level is in the middle of HSE06's gap, and each method has its own lowest charge there. The elements have r²SCAN's structures and magnetic orders in each method, but for weak moments and moves worth under 0.05 eV, and any change that r²SCAN found in a larger supercell is added in each. Unless it's noted otherwise, the r²SCAN and rev-vdW-DF2 values are VASP's, shifted by our DFT code's difference from it on single points in r²SCAN. The HSE06 value comes from the same code and supercells as its levels, with no dispersion forces. The rev-vdW-DF2 value comes from single points in VASP on r²SCAN's structures and spins, at each charge within 0.5 eV of the lowest in r²SCAN. HSE06's and rev-vdW-DF2's formation energies haven't been checked against measurements.", "r²SCAN": {"program": "VASP, shifted towards our DFT code", "charge": 3, "energy_eV": -1.73}, "HSE06": {"program": "our DFT code", "charge": 3, "energy_eV": -1.96, "by_charge_with_fermi_level_at_valence_band_top_eV": {"+3": -5.37}}, "rev-vdW-DF2": {"program": "VASP, shifted towards our DFT code", "charge": 3, "energy_eV": -1.47}, "agreement": {"on_the_sign": "they agree", "spread_eV": 0.49, "spread_as_percent_of_the_mean_size": 28}}, "explaining_quantities": {"about": "These are for the first supercell, and the charges that came out stable, except those whose energy is only an estimate. Each functional relaxes from the last one's structure, and stops once it's predicted to gain under 8 meV more (16 in r²SCAN, after its first step), so distances may be a few hundredths of an Å off its own minimum, or still the last one's. One k-point can split bonds that should be equal, by as much as 6% for a soft centre in a narrow gap, and so a splitting of that size doesn't show a real distortion. A guest's move off its site may be false too. Orbitals are Kohn–Sham ones at the supercell's one k-point, which misses the band edges, and count from that functional's own valence-band top with no correction for the cell's charge, so they aren't transition levels. The nearest atoms needn't all be bonded.", "host_band_edges_on_r²SCAN's_structure_with_the_mean_potentials_aligned": {"r²SCAN": {"valence_band_top_eV": 0.0, "conduction_band_bottom_eV": 1.58}, "HSE06": {"valence_band_top_eV": -0.42, "conduction_band_bottom_eV": 1.85}}, "host_static_permittivity_in_r²SCAN_principal_values": [33.6, 38.1, 57.0], "r²SCAN": {"moments_and_shares": "within VASP's atomic spheres", "by_charge": {"+3": {"nearest_atoms_Å": {"N": [1.47, 1.47, 1.51], "Ta": [2.51]}, "largest_move_of_a_host_atom_Å": 0.61, "the_cell's_moment_μB": 0, "highest_filled_orbital": {"eV": -0.35, "percent_on_the_guest": 0}, "lowest_empty_orbital": {"eV": 2.01, "percent_on_the_guest": 0}}}}, "HSE06": {"moments_and_shares": "Hirshfeld's and Voronoi's, in our DFT code", "by_charge": {"+3": {"nearest_atoms_Å": {"N": [1.47, 1.47, 1.51], "Ta": [2.51]}, "largest_move_of_a_host_atom_Å": 0.6, "the_cell's_moment_μB": 0, "highest_filled_orbital": {"eV": -0.36, "percent_on_the_guest": 0}, "lowest_empty_orbital": {"eV": 2.74, "percent_on_the_guest": 1}}}}, "DD-RSH-CAM": {"moments_and_shares": "Hirshfeld's and Voronoi's, in our DFT code", "by_charge": {"+3": {"nearest_atoms_Å": {"N": [1.47, 1.47, 1.51], "Ta": [2.51]}, "largest_move_of_a_host_atom_Å": 0.6, "the_cell's_moment_μB": 0, "highest_filled_orbital": {"eV": -0.36, "percent_on_the_guest": 0}, "lowest_empty_orbital": {"eV": 2.78, "percent_on_the_guest": 1}}}}}, "structure": {"host": {"relaxed_in": "r²SCAN", "relaxed_by": "our DFT code", "cell": {"a": 3.872, "b": 10.262, "c": 10.298}, "sites": [["Ta", "4c", 0, 0.1966, 0.25], ["Ta", "8f", 0, 0.1334, 0.56], ["N", "4c", 0, 0.763, 0.25], ["N", "8f", 0, 0.047, 0.1187], ["N", "8f", 0, 0.3079, 0.0741]], "starting_structure": "a measured one from the Crystallography Open Database"}, "defect_in_r²SCAN": {"supercell_vectors_Å": [[0.0, -10.262, 0.0], [0.0, 0.0, 10.298], [-9.681, -5.131, 0.0]], "the_16_nearest_atoms_from_the_guest_by_charge_Å": {"+3": [["N", 1.33, -0.62, 0.03], ["N", -1.34, -0.62, 0.04], ["N", 0.0, 1.48, -0.29], ["Ta", 2.07, 1.29, -0.6], ["Ta", -2.07, 1.28, -0.6], ["N", 0.0, -2.24, -1.97], ["Ta", -1.91, -1.6, -1.87], ["Ta", 1.93, -1.59, -1.87], ["N", -2.12, 0.28, -2.36], ["N", 2.13, 0.29, -2.36], ["Ta", -1.9, -2.2, 1.46], ["Ta", 1.91, -2.2, 1.46], ["Ta", 0.01, 2.96, 1.46], ["N", 0.0, -2.98, 1.41], ["N", -1.95, 2.28, 1.4], ["N", 1.95, 2.28, 1.39]]}}}, "notes": {"on all the methods": ["Charges from +3 to −1 were calculated, in a supercell of 80 atoms whose images lie 10.3 Å apart. There, at one mean-value k-point, away from Γ, VASP relaxed 88 defect structures with PBEsol, and then, with r²SCAN, the best at each charge that the defect held. A relaxation stops, often at its first step in the second functional, once it is predicted to gain under 4 meV more in the first or 8 meV in the second (16 after its first step), and that gain is counted. One that runs out of steps may have up to 50 meV left. The size correction (after Kumagai and Oba) uses a static permittivity of 34 to 57 by axis. Of the structures in PBEsol, 36 began from random places, at charges of +3, 0 and −1, and 17 of these came to no usable end. Where PBEsol left other forms near the best there, the lowest few were relaxed in r²SCAN too. Last, five in PBEsol began from the best structure of a nearby charge. That stage, with its finds carried to nearby charges, lowered the first supercell's own state by 0.29 eV at +3.", "At a charge of +3, it has 3 N at 1.47 to 1.51 Å.", "Only its likeliest places and some random ones were calculated, so a lower one may have been missed.", "A guest that takes a host atom's site, and leaves that atom between the others, can count as this defect too, but the search often misses such forms. The values aren't compared with those of the two as separate defects, which may cost less.", "Only the nearest neighbours are listed, so longer bonds may be left out.", "Every value leaves out spin–orbit coupling, which in r²SCAN hardly changes the host's gap.", "The host was relaxed with its symmetry kept. On a coarser k-mesh that both codes took, VASP's gap with the supercell's PAW files differs from our DFT code's in HSE06 by −0.074 eV (−3.2%), and in DD-RSH-CAM by −0.147 eV (−6.4%). The conduction-band bottom is set by our DFT code's gap, so depths below it from VASP's cells would change by as much against VASP's own.", "DD-RSH-CAM's share of exact exchange comes from the electronic permittivity in r²SCAN, and wasn't made self-consistent. Fitted to the screening in the random-phase approximation on r²SCAN's bands, its inverse range is 1.43 Å⁻¹.", "The search can still miss a lower structure. In 91 settled defects of a random sample, twelve further random starting structures at each charge that they held lowered the least energy at some Fermi level by over 0.1 eV in 11, in r²SCAN's first supercell. The median of those falls was 0.4 eV (17% of the gap), and the largest 1.9 eV. Counting unstable charges too, 27 of 424 states fell by over 0.1 eV. This record's values include no such further random structures.", "At a charge of +3, the stage with random starts replaced the search's earlier state, for a gain of under 0.5 eV. That earlier state didn't go on to any larger supercell or hybrid, where it could be the lower. ", "To scale any error here, 0.1 eV is 4.4% of this crystal's gap in HSE06. The tests and other runs of ours that the methods' notes cite mostly used earlier builds of the programs."], "on r²SCAN": ["Aligned by the mean electrostatic potential, HSE06's valence-band top lies 0.42 eV below r²SCAN's, and its conduction-band bottom 0.26 eV above r²SCAN's, whose gap is 1.58 eV with the supercell's settings. Unless it is said below, a deep level stays put while those edges move, so its depth changes by that edge's shift.", "With r²SCAN, VASP also relaxed the states that are stable or nearly so in a larger supercell, of 160 atoms whose images lie 12.9 Å apart, and corrected them likewise. That changed their energies by +0.06 eV at +3. The results include those changes, while the structures are the first cell's. Any other charge takes the change of the nearest one that was repeated. Counting from the valence-band top, the first cell alone gave (+3/+2) shallow, about 0.032 eV from the conduction-band bottom by a hydrogen-like model; (+2/+1) shallow, about 0.014 eV from the conduction-band bottom by a hydrogen-like model; (+1/0) shallow, under 0.01 eV from the conduction-band bottom by a hydrogen-like model.", "The level (+3/+2) is shallow: no deeper state of its electron was found by a search that began in PBEsol, and a hydrogen-like model with a calculated band mass of 0.46 free-electron masses binds it by roughly 0.032 eV. The level (+2/+1) is shallow: no deeper state of its electron was found by a search that began in PBEsol, and a hydrogen-like model with a calculated band mass of 0.46 free-electron masses binds it by roughly 0.014 eV. The level (+1/0) is shallow: no deeper state of its electron was found by a search that began in PBEsol, and a hydrogen-like model with a calculated band mass of 0.46 free-electron masses binds it by under 0.01 eV. No negative state was found to be stable in the gap (though the crossing (+3/−1) lies only 0.16 eV inside the conduction band).", "At a charge of −1 it or the atoms near it can rearrange, but the best such structure that was found misses being stable by 0.70 eV where it comes nearest: it has 2 N at 1.44 Å.", "By these energies the crystal can't form from N₂ at 1000 K and 1 bar (−1.03 eV for N), so the growth that needs the least of that gas is taken, whether or not it is the best. From its element at 0 K, whatever else that would form, it costs 1.76 eV less.", "With the Fermi level less than 1.12 eV above the valence-band top its energy is below zero, so it would form until it had pushed the Fermi level back.", "The chemical potentials rest on energies at 0 K in r²SCAN, by our DFT code, of the elements, the host and any competing phases, each relaxed within its symmetry and searched for lower magnetic states in small cells. Those phases were picked from lists of known and predicted crystals by earlier calculations and learned potentials' estimates, so one may have been missed. Unmeasured cells that seem to be only the host with a little of the guest weren't counted.", "The potentials depend on a compound of which our lists have no measured structure. If it isn't really so stable, the defect would usually cost less."], "on HSE06": ["Our DFT code then relaxed the perfect cell and six of the defect's structures in HSE06, on the same lattice. The perfect cell's atoms moved by up to 0.01 Å, which gained 0.03 eV, and the defect's structures were given the same moves beforehand. The valence-band top and the gap of 2.27 eV are HSE06's by our DFT code for the crystal's own cell, whose atoms were relaxed likewise, but on a k-mesh and with its symmetry kept. That hardly changed the gap.", "At each structure's end our DFT code searched for a lower electronic state, with the net spin free. The atoms were held in that search, so it can miss a state that is lower only once they have moved. For the states that count it found none more than 0.03 eV lower.", "With r²SCAN, VASP also relaxed the states that are stable or nearly so in a larger supercell, of 160 atoms whose images lie 12.9 Å apart, and corrected them likewise. That changed their energies by +0.06 eV at +3. HSE06 wasn't run in that cell, and its energies at those charges are given the same changes. Any other charge takes the change of the nearest one that was repeated.", "As the Fermi level rises through the gap, the defect's charge goes from +3 to +2, then +1, then 0. (+3/+2) is shallow: no deeper state of its electron was found, and a hydrogen-like model with a calculated band mass of 0.46 free-electron masses binds it by roughly 0.032 eV. (+2/+1) is shallow: no deeper state of its electron was found, and a hydrogen-like model with a calculated band mass of 0.46 free-electron masses binds it by roughly 0.014 eV. (+1/0) is shallow: no deeper state of its electron was found, and a hydrogen-like model with a calculated band mass of 0.46 free-electron masses binds it by under 0.01 eV. No negative state was found to be stable in the gap (though the crossing (+3/−1) lies only 0.12 eV inside the conduction band).", "Counting from the valence-band top, the study from r²SCAN's energies, in the same gap, has (+3/+2) shallow, about 0.032 eV from the conduction-band bottom by a hydrogen-like model; (+2/+1) shallow, about 0.014 eV from the conduction-band bottom by a hydrogen-like model; (+1/0) shallow, under 0.01 eV from the conduction-band bottom by a hydrogen-like model.", "At a charge of −1 it can rearrange, but the best such structure that was found misses being stable by 0.51 eV where it comes nearest: it has 2 N at 1.43 Å.", "The defect's own relaxation in HSE06 gained 0.01 eV at +3, 0.01 eV at +2, 0.02 eV at +1, 0.02 eV at 0 and 0.08 eV at −1.", "These further numbers aren't settled. Another state at a charge of +2 isn't counted, since some of the charge is in a band. If it is counted, then by HSE06's own states, at +3, +2, +1, 0 and −1, (+3/+2) lies 0.41 eV inside the conduction band. The energy of so spread an electron depends on the cell. At its one k-point, the perfect crystal's lowest empty level lies 0.55 eV above the conduction-band bottom, and the electron gains up to 0.13 eV by exchange with itself.", "A shallow level's depth isn't the hybrid's own, since the model takes the mass and permittivity that the study in r²SCAN used."], "on DD-RSH-CAM": ["Our DFT code then relaxed the perfect cell and six of the defect's structures in DD-RSH-CAM, on the same lattice. The perfect cell's atoms moved by up to 0.01 Å, which gained 0.04 eV, and the defect's structures were given the same moves beforehand. The valence-band top and the gap of 2.31 eV are DD-RSH-CAM's by our DFT code for the crystal's own cell, whose atoms were relaxed likewise, but on a k-mesh and with its symmetry kept. That widened the gap by 0.01 eV. DD-RSH-CAM's share of exact exchange falls from 100% at short range to 11% at long range, which is the inverse of the crystal's electronic permittivity, and is half way between at 0.3 Å. Where a band edge is made of d levels whose shell isn't full, DD-RSH-CAM's gap can be far too wide: by 1 to 3 eV in the monoxides from MnO to NiO (Liu et al., 2020, J. Phys.: Condens. Matter 32, 015502). In our tests it is 0.7 eV too wide in TiO₂, whose shell is empty, and in LiCoO₂, whose cobalt has no moment, it is 6.5 eV where HSE06 gives 4.2.", "At each structure's end our DFT code searched for a lower electronic state, with the net spin free. The atoms were held in that search, so it can miss a state that is lower only once they have moved. For the states that count it found none more than 0.03 eV lower.", "With r²SCAN, VASP also relaxed the states that are stable or nearly so in a larger supercell, of 160 atoms whose images lie 12.9 Å apart, and corrected them likewise. That changed their energies by +0.06 eV at +3. DD-RSH-CAM wasn't run in that cell, and its energies at those charges are given the same changes. Any other charge takes the change of the nearest one that was repeated.", "As the Fermi level rises through the gap, the defect's charge goes from +3 to +2, then +1, then 0. (+3/+2) is shallow: no deeper state of its electron was found, and a hydrogen-like model with a calculated band mass of 0.46 free-electron masses binds it by roughly 0.032 eV. (+2/+1) is shallow: no deeper state of its electron was found, and a hydrogen-like model with a calculated band mass of 0.46 free-electron masses binds it by roughly 0.014 eV. (+1/0) is shallow: no deeper state of its electron was found, and a hydrogen-like model with a calculated band mass of 0.46 free-electron masses binds it by under 0.01 eV. No negative state was found to be stable in the gap (though the crossing (+3/−1) lies only 0.09 eV inside the conduction band).", "Counting from the valence-band top, the study from r²SCAN's energies, in HSE06's gap of 2.3 eV, has (+3/+2) shallow, about 0.032 eV from the conduction-band bottom by a hydrogen-like model; (+2/+1) shallow, about 0.014 eV from the conduction-band bottom by a hydrogen-like model; (+1/0) shallow, under 0.01 eV from the conduction-band bottom by a hydrogen-like model.", "At a charge of −1 it can rearrange, but the best such structure that was found misses being stable by 0.42 eV where it comes nearest: it has 2 N at 1.42 Å.", "The defect's own relaxation in DD-RSH-CAM gained 0.01 eV at +3, 0.01 eV at +2, 0.02 eV at +1, 0.02 eV at 0 and 0.07 eV at −1.", "These further numbers aren't settled. Another state at a charge of +2 isn't counted, since some of the charge is in a band. If it is counted, then by DD-RSH-CAM's own states, at +3, +2, +1, 0 and −1, (+3/+2) lies 0.33 eV inside the conduction band. The energy of so spread an electron depends on the cell. At its one k-point, the perfect crystal's lowest empty level lies 0.55 eV above the conduction-band bottom, and the electron gains up to 0.19 eV by exchange with itself.", "A shallow level's depth isn't the hybrid's own, since the model takes the mass and permittivity that the study in r²SCAN used."]}, "run_times": ["HSE06 single point, with a search for lower states, in our DFT code (80 atoms): 674 s on 8 vCPUs (AMD EPYC).", "HSE06 relaxation, with a search for lower states, in our DFT code, 7 runs (80 to 81 atoms): 423 to 2,243 s each on 8 vCPUs (AMD EPYC, Intel Xeon).", "HSE06 band edges of the host in our DFT code (16 atoms): 33 s on 16 vCPUs (AMD EPYC).", "HSE06 relaxation of the host's own cell in our DFT code (16 atoms): 104 s on 8 vCPUs (AMD EPYC).", "HSE06 band edges of the host in our DFT code (16 atoms): 78 s on 8 vCPUs (AMD EPYC).", "DD-RSH-CAM single point, with a search for lower states, in our DFT code (80 atoms): 1,244 s on 8 vCPUs (Intel Xeon).", "DD-RSH-CAM relaxation, with a search for lower states, in our DFT code, 7 runs (80 to 81 atoms): 615 to 1,993 s each on 8 vCPUs (AMD EPYC).", "DD-RSH-CAM band edges of the host in our DFT code (16 atoms): 43 s on 16 vCPUs (AMD EPYC).", "DD-RSH-CAM relaxation of the host's own cell in our DFT code (16 atoms): 138 s on 8 vCPUs (AMD EPYC).", "DD-RSH-CAM band edges of the host in our DFT code (16 atoms): 245 s on 8 vCPUs (Intel Xeon).", "HSE06 single point of a reference in our DFT code (12 atoms): 19 s on 8 vCPUs (AMD EPYC).", "r²SCAN single point, with a search for lower states, in our DFT code, 2 runs (80 to 81 atoms): 62 to 107 s each on 8 vCPUs (AMD EPYC, Intel Xeon).", "r²SCAN single point of a reference in our DFT code (12 atoms): 3 s on 8 vCPUs (AMD EPYC)."]}